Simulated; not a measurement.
{"formula": "BaSr2Po3", "space_group": "P-3m1", "property": "spin–orbit splittings at the band edges", "method": {"name": "r²SCAN with spin–orbit coupling", "program": "dft", "known_error": "In our tests on 11 semiconductors with no atom heavier than tellurium, r²SCAN's split-off energies were typically 5% under the measured ones (in Carrier and Wei, arXiv:cond-mat/0403409), while its gaps are usually too narrow, and its spin splittings have had only one test against measurement (Sakano et al., arXiv:1205.3005)."}, "notes": ["The bands, and so the gap, were made self-consistent with spin–orbit coupling, with no atom moved.", "The crystal has an inversion, which with time reversal keeps every level twofold, so no band's spins are split.", "The remaining notes are on the crystal's structure and ground state.", "Nearly all the compounds of Po from which the hull is built are copies of like elements' compounds, so a missing competing phase is likelier than usual.", "Without spin–orbit coupling, the gap in r²SCAN+rVV10 of a compound of Pb, Bi or Po can be far wider than the real one, as it is in PbTe and Bi₂Te₃.", "With spin–orbit coupling a gap in r²SCAN+rVV10 is usually too narrow, so it needn't be nearer the real one than the gap without."], "values": {"r²SCAN_gap_without_the_coupling_eV": 1.84, "r²SCAN_gap_with_the_coupling_eV": 1.1, "valence_top_at": "Γ", "conduction_bottom_at": "M", "valence_spin_splitting_meV": 0, "valence_spin_splitting_coefficient_α_eV_Å": 0, "conduction_spin_splitting_meV": 0, "conduction_spin_splitting_coefficient_α_eV_Å": 0}, "structure": {"cell": {"a": 4.895, "c": 11.999}, "sites": [["Ba", "1a", 0, 0, 0], ["Sr", "2d", "1/3", "2/3", 0.3386], ["Po", "1b", 0, 0, 0.5], ["Po", "2d", "1/3", "2/3", 0.8222]], "relaxed_in": "r²SCAN+rVV10", "starting_structure": "a guess, made by putting other elements into another crystal's structure, with its cell estimated from like compounds, by learned potentials and a fit to DFT's volumes"}, "ground_state": {"method": "r²SCAN+rVV10", "program": "dft", "energy_above_hull_meV_per_atom": 5, "magnetic_order": "none"}, "notes_on_the_results": {"notes": ["Without the coupling, the valence edge at Γ has three levels within 23 meV. With it, the second pair of levels there lies 17 meV lower than the first, and the third 1.07 eV lower. The closest fit to one threefold level has a split-off energy of 1.06 eV. That doesn't count as a value, since without the coupling another level lies 883 meV lower, and the coupling here may be strong enough to mingle the two.", "Without the coupling, the conduction edge isn't a threefold level that lies clear of the other bands, so it gets no split-off energy."]}, "run_times": {"this_property": ["r²SCAN single point, 2 runs (6 atoms): 8 s (50 k-points) and 15 s (243 k-points) on 4 vCPUs (Intel Xeon).", "r²SCAN single point with band energies, 2 runs (6 atoms, 50 k-points): 13 s (bands at 20 k-points) and 20 s (bands at 52 k-points) on 4 vCPUs (Intel Xeon).", "r²SCAN+SOC single point with band energies (6 atoms, 50 k-points, with a search for the band edges over many further k-points): 2.7 min on 16 vCPUs (Intel Xeon).", "Together these used 47 vCPU-minutes."]}}